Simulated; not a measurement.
{"fragment": "CH3C(O)CHC(CH2)O", "formula": "C5H6O2", "covered_by": "B*, 37 in the cell, or 23.5 a nm²", "face": "Rh(111)", "about": "Part of a network of reactions for the thermal atomic layer deposition of Rh on itself. The slab was cut from the crystal at rev-vdW-DF2's lattice (a = 3.811 Å), and is 6.6 Å thick, with its lowest 50% of atoms held. In rev-vdW-DF2's tests of this slab with Cl, CO and an adatom, a finer k-mesh than the energies' moved an energy of adsorption by up to 0.01 eV (0.6%), a wider cell (where the site was the same) by 0.04 eV (2.1%), and more held layers by 0.06 eV (3.0%), where the percentages are of those energies' mean size. The clean slab has no moment in rev-vdW-DF2, but r²SCAN+rVV10 has a magnetic state that is 3 meV an atom lower, which isn't used.", "method": "Plane-wave PAW DFT in our DFT code. rev-vdW-DF2 made the structures and vibrations, from starts that learned potentials proposed, and r²SCAN+rVV10, optB88-vdW and RPBE are single points on those structures. optB88-vdW is close kin to rev-vdW-DF2, so their agreement shows little. RPBE has no dispersion, so it binds large fragments too weakly, to the slab and to each other. A star marks what is adsorbed. Energies are electronic, with no zero-point energy unless they say so. PET-MAD ran with D3 dispersion. The slab is Rh100, with its lowest 50 atoms held, in a cell of 1.57 nm² by 25 Å, with a dipole correction. Its k-mesh is 2×2 shifted for structures and 3×3 for energies, which are extrapolated from a Gaussian smearing of 0.2 eV. Each energy had a search for lower electronic states. rev-vdW-DF2's also tested for a magnet, and the other methods have spin only where it found one. In a bond or a structure the slab's atoms are marked (s) and the layer's (l), and z is from the slab's highest atom under the layer alone. Atoms count as bonded within 1.22 times the sum of their covalent radii plus 0.1 Å, and hollows of different stacking aren't told apart. Wavenumbers are with the slab held still, so by the reduced mass the stretch of a bond to one of its atoms is too low, by up to about half where that atom is much the lighter. The layer is held still too, so the stretch of a heavy atom's bond to one of its light atoms can be several times too low. The layer serves as the surface. Its atoms stay near their places in the lowest arrangement found in which all touch the slab, and none of the slab's moves by over about 1.8 Å. Each energy is taken against that layer alone. Whatever the equation names is added to the whole layer. Whether such a layer would form, or last at a process's temperature, isn't tested here.", "the_layer_alone_in_rev-vdW-DF2": {"copies_by_their_bonds": {"B to 3 Rh": 19, "B to 2 Rh": 11, "B to 1 Rh": 7}, "contacts_of_bonding_length_between_copies": {"B–B": 61}}, "known_errors": ["Against 9 binding energies of H, O and small molecules on Ru, Rh and Ir, derived from measurements, the mean absolute error was 0.33 eV (29% of the mean size) in rev-vdW-DF2, 0.49 (43%) in r²SCAN+rVV10, 0.33 (29%) in optB88-vdW and 0.29 (25%) in RPBE. In rev-vdW-DF2, all of them were too strong. RPBE's error is mostly that of NH₃ and two alkanes, which it binds too weakly or not at all. In rev-vdW-DF2, 7 differences between them of over 0.2 eV (0.61 on average) were 25% off, and 100% had the right sign. So rev-vdW-DF2 missed our pass mark (0.2 eV and 25%, with differences under 50% off and 85% right in sign). Trends between faces are barely tested. No measured case had a halogen, a precursor or a large ligand, or was on Mo or a compound.", "That check is of clean faces. Among spectators only two values were checked, water's binding among O on Ru and CO's barrier to burning among O on Rh (with 0.44 of a layer, against the measured 0.5), and the mean absolute error was 0.18 eV (20% of the mean size) in rev-vdW-DF2, 0.33 (37%) in r²SCAN+rVV10, 0.18 (21%) in optB88-vdW and 0.27 (30%) in RPBE. These are too few for a pass.", "A lower arrangement may exist. A fragment that is no step's reactant has seldom had such a start.", "Of 161 random states and tops on covered faces, a search twice as long from another seed found one lower by over 0.1 eV for 29 (18%), by 1.12 eV at most, and only a higher one for 25. It found one for 1 of the 2 that had none.", "In 14 random cases with no spin in the narrower cells, VASP's r²SCAN+rVV10 gave the saddles' heights over their two ends within 0.008 eV of this program's on average (1.0% of their mean size), and 0.04 eV at worst."], "search": "The learned potential PET-MAD relaxed 112 starts, and then 96 changes to the lowest. Another learned potential relaxed the lowest again, with more starts. DFT relaxed 2 of the proposed structures.", "reaction": "5 CH4(g) + 2 H2O(g) → CH3C(O)CHC(CH2)O* + 9 H2(g)", "its_energy_eV": {"covered": {"rev-vdW-DF2": 2.29, "r²SCAN+rVV10": 2.84, "optB88-vdW": 2.25, "RPBE": 4.64, "range": "2.39 eV, 80% of their mean size (0.59 eV without RPBE)", "signs": "agree"}, "clean": {"rev-vdW-DF2": 4.35, "r²SCAN+rVV10": 4.65, "optB88-vdW": 4.22, "RPBE": 6.87}}, "rise_from_the_clean_face_eV": {"rev-vdW-DF2": -2.06, "r²SCAN+rVV10": -1.8, "optB88-vdW": -1.97, "RPBE": -2.23, "range": "0.43 eV, 21% of their mean size (0.26 eV without RPBE)", "signs": "agree"}, "in_rev-vdW-DF2": {"bonded": "C to 1 B (×2); O to 1 B (×2)", "bonded_on_the_clean_face": "C to 1 Rh (×3); O to 1 Rh (×2)", "bonds_to_the_slab_Å": {"C1–B(l)": [1.62], "O5–B(l)": [1.38], "C8–B(l)": [1.63], "O13–B(l)": [1.35]}, "own_bonds_Å": {"C1–C4": 1.5, "C4–O5": 1.41, "C4–C6": 1.34, "C6–C8": 1.5, "C8–C9": 1.53, "C8–O13": 1.47}, "bader_charge_e": -2.59, "bader_charges_e": {"C1": -0.48, "C4": 0.42, "O5": -1.32, "C6": -0.01, "C8": -0.04, "C9": 0.03, "O13": -1.31}, "work_function_eV": {"the_layer_alone": 5.3, "with_it": 4.93}, "structure_Å": "C1 0.00 0.00 3.67; H2 -0.28 -0.79 4.38; H3 -0.23 0.98 4.13; C4 1.47 -0.09 3.38; O5 1.94 1.03 2.67; C6 2.24 -1.15 3.64; H7 1.77 -1.96 4.21; C8 3.67 -1.43 3.26; C9 4.52 -1.70 4.49; H10 5.57 -1.89 4.20; H11 4.15 -2.59 5.02; H12 4.48 -0.84 5.17; O13 4.23 -0.25 2.58; B(l) -0.81 -0.20 2.29; B(l) 1.83 1.05 1.30; B(l) 3.79 -2.58 2.11; B(l) 4.11 -0.28 1.24"}, "notes": ["Some of the clean face's values are from a cell of another width."], "doubts": ["Some of these results are doubtful; see the notes after them."], "notes_on_the_results": {"doubts": ["CH3C(O)CHC(CH2)O* moves an atom of the slab or the layer by 1.2 Å, so it doesn't simply lie on the face as that was cut."]}, "run_times": ["a search for a fragment's layers with the learned potential PET-MAD (137 atoms): 9,647 s on 16 vCPUs (Intel Xeon).", "anneals by molecular dynamics, and relaxations with a learned potential, and not DFT (137 atoms): 132 s on one shared H100.", "relaxations with a learned potential, and not DFT, 2 runs (137 to 150 atoms): 2 to 44 s each on one shared H100.", "rev-vdW-DF2 relaxation of a slab in our DFT code, 7 runs (137 to 150 atoms): 223 to 727 s each on 16 vCPUs (AMD EPYC, Intel Xeon).", "rev-vdW-DF2 single point on a slab in our DFT code, with a search for lower electronic states, 4 runs (137 to 150 atoms): 209 to 3,332 s each on 16 vCPUs (AMD EPYC, Intel Xeon).", "a search for a fragment's poses with the learned potential PET-MAD (150 atoms): 1,330 s on 16 vCPUs (AMD EPYC).", "r²SCAN+rVV10 single point on a slab in our DFT code, with a search for lower electronic states, 2 runs (137 to 150 atoms): 390 to 540 s each on 16 vCPUs (AMD EPYC).", "optB88-vdW single point on a slab in our DFT code, with a search for lower electronic states, 2 runs (137 to 150 atoms): 209 to 296 s each on 16 vCPUs (Intel Xeon).", "RPBE single point on a slab in our DFT code, with a search for lower electronic states, 2 runs (137 to 150 atoms): 114 to 196 s each on 16 vCPUs (AMD EPYC, Intel Xeon).", "rev-vdW-DF2 force constants of an adsorbate by finite differences in our DFT code, 3 runs (150 atoms): 945 to 1,649 s each on 16 vCPUs (AMD EPYC)."]}